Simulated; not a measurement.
{"formula": "Al4SnO7", "space_group": "Pmn2_1", "property": "point defect", "of": {"defect": "In on Sn's site"}, "method": {"name": "r²SCAN supercell at one k-point, searched from several starting structures in PBEsol, corrected for its size, and set against HSE06's band edges", "program": "VASP 6.6.1, with our DFT code for the band edges and the permittivity, and pydefect 0.10.1 for the correction"}, "notes": ["Charges from +1 to −1 were calculated, in a supercell of 96 atoms whose images lie 10.4 Å apart. There, at one mean-value k-point, away from Γ, VASP relaxed eight defect structures with PBEsol, and then, with r²SCAN, the best at each charge that the defect held. A relaxation stops, often at its first step in the second functional, once it is predicted to gain under 4 meV more in the first or 8 meV in the second, and that gain is counted. One that runs out of steps may have up to 50 meV left. The size correction (after Kumagai and Oba) uses a static permittivity of 5.7 to 8.5 by axis.", "The remaining notes are on the crystal's structure and ground state.", "The gap in r²SCAN is typically 20 to 30% too narrow, by our tests."], "caution": "Some of these results are doubtful; see the notes after them.", "values": {"host_band_gap_eV": 4.67, "stable_charges": [1, 0, -1], "transition_levels": [{"charges": "+1/0", "above_valence_band_eV": 1.01, "below_conduction_band_eV": 3.66}, {"charges": "0/-1", "above_valence_band_eV": 2.37, "below_conduction_band_eV": 2.3}], "formation_energy_with_fermi_level_at_valence_band_top_eV": {"+1": 0.12, "0": 1.14, "-1": 3.51}, "formation_energy_with_fermi_level_in_mid_gap_eV": 1.14, "growth_for_these_energies": {"favours_the_defect": "most", "chemical_potentials_from_elements_at_0_K_eV": {"In": -0.42, "Sn": 0.0}, "in_equilibrium_with": ["the phases into which the crystal would decompose, in its place", "elemental Sn", "solid SnO₂ from the Materials Project", "solid In₂O₃ from the Materials Project"]}, "unpaired_electrons": {"+1": 0, "0": 1, "-1": 0}, "capture_of_a_carrier": {"charge_before": -1, "captures": "hole", "zero_phonon_line_eV": 2.37, "relaxation_energy_eV": 1.18, "mean_phonon_energy_meV": 50, "huang_rhys_factor": 23.4, "classical_barrier_to_nonradiative_capture_eV": 0.3, "emission_peak_if_radiative_eV": 1.19, "emission_width_at_300_K_eV": 0.66}}, "structure": {"cell": {"a": 12.64, "b": 5.177, "c": 4.966}, "sites": [["Al", "4b", 0.1207, 0.1699, 0], ["Al", "4b", 0.2443, 0.6732, 0.0139], ["Sn", "2a", 0, 0.6663, 0.3401], ["O", "2a", 0, 0.3104, 0.1005], ["O", "4b", 0.1237, 0.8375, 0.0835], ["O", "4b", 0.1479, 0.1957, 0.6646], ["O", "4b", 0.2199, 0.3643, 0.1676]], "relaxed_in": "r²SCAN", "starting_structure": "a calculated one from the Alexandria database"}, "ground_state": {"method": "r²SCAN", "program": "our DFT code", "energy_above_hull_meV_per_atom": 110, "magnetic_order": "none"}, "notes_on_the_results": {"notes": ["Aligned by the mean electrostatic potential, HSE06's valence-band top lies 0.50 eV below r²SCAN's, and its conduction-band bottom 0.22 eV above r²SCAN's, whose gap is 3.95 eV with the supercell's settings. These values leave out spin–orbit coupling, which narrows the ground state's gap by 0.02 eV. Unless it is said below, a deep level stays put while those edges move, so its depth changes by that edge's shift.", "At a charge of −1, it has 3 O at 2.44 Å, where Sn had 3 O at 2.20 Å, and lies 0.3 Å off the site. At a charge of 0, with one unpaired electron and 62% of the atoms' spin on one In, it has 3 O at 2.16 Å, where Sn had 3 O at 2.20 Å. At a charge of +1, it has 5 O at 2.05 to 2.47 Å, where Sn had 3 O at 2.20 Å, and lies 0.5 Å off the site, and 2 O atoms have moved 0.8 Å towards the defect's site.", "These energies put the crystal 110 meV per atom above its competing phases of other formulas, so it is taken as level with them, which narrows the chemical potentials' range or fixes them.", "At a charge of −1 the defect can capture a hole from the valence-band top, which frees 2.37 eV. The atoms then move, by 4.6 amu^½ Å in mass-weighted distance, and give 1.18 eV to phonons, so the emission peaks at 1.19 eV. Of that relaxation, 0.34 eV is the correction for the cell's size, mostly for the ions' polarisation beyond it. The motion and its forces are only those within the cell. By the forces that set off that motion, the phonons' mean energy is 50 meV, and so the Huang–Rhys factor is 23. That makes the band 0.57 eV wide at half its height in the cold, and 0.66 eV at 300 K. The two states' parabolas cross 0.30 eV up, which is the classical barrier to capture without light. Any error in HSE06's gap passes into these energies. Stiff modes rule the phonons' mean energy, so the Huang–Rhys factor is a lower bound. The hole is taken from its band's edge, though by this method it first traps itself in this crystal, by 0.74 eV, which would lower the zero-phonon line by as much. In our tests in GaN, this method's emission peaks were 0.15 to 0.9 eV too low.", "O₂ is taken as no richer than at 1000 K and 1 bar, and all else is at 0 K. With the Fermi level less than 1.16 eV below the conduction-band bottom its energy is below zero, so it would form until it had pushed the Fermi level back. No growth is in equilibrium with so unstable a crystal. Its own atoms' chemical potentials are on average 0.11 eV higher than those that are used, and one element's may be many times that, which would shift the formation energies, but not the levels.", "Only the nearest neighbours are listed, so longer bonds may be left out. HSE06 often makes so wide a gap too narrow, by a few tenths of an eV or, in the widest, by over 2 eV, so levels may lie further from one edge or both than is given, and one just inside the true gap may be missed. The edges' error also passes into the formation energies of charged states, and of those with a shallow or localised carrier."], "on_the_method": {"known_error": "Twenty donors' levels were 0.15 eV from measured ones on average, but the seven deeper than 0.1 eV were 0.4 off and the worst 1.4; formation energies were 0.5 eV off for Schottky and Frenkel pairs, nearly all in halides, and a like calculation of neutral oxygen vacancies was 0.8 eV off."}}, "run_times": {"this_property": ["Our DFT code, r²SCAN single point (24 atoms, 32 k-points): 14 s on 4 vCPUs (AMD EPYC).", "Our DFT code, HSE06 single point with band energies (24 atoms, 18 k-points, bands at 1 k-point): 74 s on 16 vCPUs (AMD EPYC).", "Our DFT code, r²SCAN single point with band energies (24 atoms, 64 k-points, bands at 4 k-points): 19 s on 4 vCPUs (AMD EPYC).", "Our DFT code, r²SCAN DFPT Γ-point phonons, permittivity and Born charges with their ground state (24 atoms, 32 k-points, further k-points of its own for the field's response): 62 s on 16 vCPUs (AMD EPYC).", "pydefect, finite-size charge corrections, 8 runs: 2 to 3 s each on 4 vCPUs (AMD EPYC), summing to 20 s.", "Its runs, timed or not, include those on the perfect crystal, and any on an element, but not those behind its hull of competing phases."]}}